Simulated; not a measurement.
{"formula": "WSe6ICl6", "space_group": "P-1", "property": "refractive index and optical absorption", "method": {"name": "r²SCAN+U+rVV10 by independent particles, moved to HSE06's gap, without excitons, local fields, phonons or spin–orbit coupling", "program": "dft", "known_error": "We have no test on magnets, and in our tests on 54 other crystals with direct gaps over 1.2 eV, it missed the refractive index measured below the gap by 3% on average."}, "notes": ["Those differ slightly, which adds to the error of any difference between the runs, and can by itself fail a check.", "Spin–orbit coupling, which is left out, may change the gap and this spectrum.", "The onsets share the error of HSE06's gap. In our one test on a magnet of a 4d or 5d metal HSE06's gap was about 2 eV wider than the measured one, and in 44 magnetic insulators of 3d metals it missed by 0.7 eV on average.", "Coordinates of k are in the reciprocal axes of the conventional cell.", "The remaining notes are on the crystal's structure and ground state.", "The magnetic orders were compared without spin–orbit coupling, which is strong on W, and can change which is lowest.", "r²SCAN+U+rVV10 can choose the wrong magnetic order, or give one to a crystal that really has none.", "A U can give moments to a compound with one d electron that really has none, as it does the metal SrVO₃, and VO₂, whose ions really pair."], "caution": "Some of these results are doubtful; see the notes after them.", "values": {"refractive_index_at_long_wavelengths": 2.67, "electronic_permittivity": 7.14, "refractive_index_at_589_nm": 2.86, "refractive_index_at_589_nm_by_polarisation": {"at 30° from a": 2.52, "at 25° from c": 2.66, "at 43° from b": 3.38}, "birefringence_at_long_wavelengths": 0.357, "birefringence_at_589_nm": 0.855, "abbe_number": null, "onset_of_direct_absorption_at_1_per_μm_eV": 1.29, "onset_above_band_gap_eV": 0.16, "onset_of_direct_absorption_at_10_per_μm_eV": 1.93, "direct_absorption_at_589_nm_per_μm": 18, "efficiency_of_an_ideal_solar_cell_0.5_μm_thick_by_direct_absorption_percent": 26.8}, "structure": {"cell": {"a": 6.666, "b": 7.407, "c": 8.014, "alpha": 92.51, "beta": 98.06, "gamma": 95.83}, "sites": [["W", "1a", 0, 0, 0], ["Se", "2i", 0.3533, 0.7215, 0.6235], ["Se", "2i", 0.4366, 0.4822, 0.2274], ["Se", "2i", 0.4762, 0.2449, 0.62], ["I", "1g", 0, 0.5, 0.5], ["Cl", "2i", 0.0841, 0.0131, 0.2939], ["Cl", "2i", 0.1244, 0.7181, 0.983], ["Cl", "2i", 0.3237, 0.1439, 0.9735]], "relaxed_in": "r²SCAN+U+rVV10 (U = 3 eV on W)", "starting_structure": "a calculated one from the Materials Project"}, "ground_state": {"method": "r²SCAN+U+rVV10", "program": "dft", "energy_above_hull_meV_per_atom": 0, "magnetic_order": "ferromagnetic", "kind_of_order_is_decided_in_this_method": false}, "notes_on_the_results": {"notes": ["Every transition is moved up by 0.10 eV, which makes the least direct gap 1.28 eV, as in HSE06. The band gap in HSE06 is 1.14 eV, and without phonons nothing is absorbed between the two.", "The transition across r²SCAN+U+rVV10's least direct gap, at the zone-boundary point k = (0, 0, 0.5), is weak: its Kane energy 2|p|²/m is 0.20 eV, as a mean over polarisations. The first transition at that point whose mean Kane energy is 1 eV or more lies 0.40 eV higher.", "Some polarisation reaches 1 per μm at 1.28 eV, and at 1.49 eV all of them do, a spread of 0.22 eV. The first polarisation lies at 22° from a and the last at 47° from c, 88° apart.", "Up to 8 eV, the mean ε₂, smoothed, has peaks of 4.1 at 2.1 eV, 7.9 at 3.5 eV and 4.4 at 5.3 eV.", "Light of 589 nm lies above the direct gap, so the index there is the real part of a complex one, which we haven't tested and which can change fast with the wavelength. The mean index rises by 0.0008 from 656 to 486 nm, for an Abbe number of 2242.1, which doesn't count, since the crystal absorbs at or near those wavelengths.", "Sunlight (AM1.5G) offers 43.1 mA/cm² above the band gap of 1.14 eV, of which a film 500 nm thick on a mirror, with no reflection at its front, absorbs 34.7 by direct transitions. With only the radiative loss of a perfect absorber with that gap, a film's efficiency would be 26.8%.", "In a magnet one shift for all transitions is crude, and those within an ion's own shell, which colour many such crystals, are missing. Local fields would lower the index and the absorption most for light polarised perpendicular to its chains. If p, d or f levels of W and I form a band edge, spin–orbit coupling mixes them, which can brighten a weak or forbidden transition, though not one that parity forbids, and can shrink the spread between polarisations.", "The remaining notes are on the crystal's structure and ground state.", "The magnetic order is undecided, since the lowest states are too close to rank with confidence.", "The gap depends on the order: in r²SCAN+U+rVV10 and on the same k-points, another state, with opposed spins and no net moment, has a gap that is 0.17 eV wider.", "The gap in r²SCAN+U+rVV10 may be too narrow, but a U on Mo or W can also open a gap in a crystal that is really a metal."]}, "run_times": {"this_property": ["HSE06 single point with band energies (14 atoms, 24 k-points, bands at 8 k-points, spin-polarised): 1.7 min on 16 vCPUs (AMD EPYC).", "PBEsol+U single point, 2 runs (14 atoms, 8 k-points, spin-polarised): 12 to 21 s each on 4 vCPUs (AMD EPYC).", "PBEsol+U search for the lowest filling of the orbitals (14 atoms, 8 k-points, spin-polarised, light settings): 2.5 min on 4 vCPUs (AMD EPYC).", "HSE06 single point with band energies (14 atoms, 24 k-points, bands at 8 k-points, spin-polarised): 14 min on 16 vCPUs (AMD EPYC).", "r²SCAN+U+rVV10 single point with independent-particle optics, 2 runs (14 atoms, 120 k-points, spin-polarised): 87 s (1 k-point for the optics, 27 empty bands) and 27 min (75 empty bands) on 16 vCPUs (AMD EPYC).", "Together these used 12 vCPU-hours."]}}